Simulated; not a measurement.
{"formula": "Sr4Ta2O9", "space_group": "Pbcn", "property": "relaxed structure and formation energy", "method": {"name": "r²SCAN", "program": "dft", "known_error": "On oxides and halides in our tests, it missed measured formation enthalpies by 0.07 eV per atom and volumes by 1% on average. Its competing phases and elements may have used any of our builds. Put on one zero, their energies agreed within 0.13 meV per atom in nine of ten, but about one magnetic run in fifty ended in another state."}, "notes": ["A learned potential took the relaxation's first steps, and DFT finished it. No distortion of lower symmetry was looked for, except any that an order of spins or orbitals brings, so the crystal may be unstable against one.", "The values with spin–orbit coupling rest on a further run, with no atom moved. All the others leave it out.", "The hull is built from a list of measured and predicted phases of these elements, in the same method. Most of those were relaxed by a learned potential and then loosely by DFT, which in a few left the potential's cell as it was.", "In our tests the cohesive energies of 22 transition metals missed by 0.4 eV per atom on average, and a compound carries its elements' errors in proportion.", "A label such as Sr1 counts that element's sites, in the structure's order.", "The formation energy is relative to fcc Sr (ferromagnetic in r²SCAN, unlike the real metal; the moments lower that metal by about 8 meV per Sr atom), bcc Ta and O₂ molecules.", "The relaxed crystal is itself among the listed phases, one from the Materials Project.", "In a wide-gap oxide of Ti, V, Nb, Ta, Mo or W, the gap in r²SCAN is typically 0 to 15% below the measured edge of absorption, by our tests."], "structure": {"cell": {"a": 10.308, "b": 5.927, "c": 15.045}, "sites": [["Sr", "8d", 0.1641, 0.0103, 0.014], ["Sr", "8d", 0.1654, -0.0001, 0.2869], ["Ta", "8d", -0.0003, 0.5016, 0.6484], ["O", "4c", 0, 0.7429, 0.25], ["O", "8d", 0.0159, 0.202, 0.4034], ["O", "8d", 0.1235, 0.3764, 0.2449], ["O", "8d", 0.1378, 0.3613, 0.5875], ["O", "8d", 0.1532, 0.347, 0.8993]], "relaxed_in": "r²SCAN", "before_relaxation": {"source": "a calculated one from the Materials Project", "space_group": "Pbcn", "cell": {"a": 10.358, "b": 5.981, "c": 15.306}, "sites": [["Sr", "8d", 0.1642, 0.0148, 0.0159], ["Sr", "8d", 0.1646, 0.0068, 0.2904], ["Ta", "8d", 0.001, 0.4956, 0.6496], ["O", "4c", 0, 0.7505, 0.25], ["O", "8d", 0.0135, 0.2097, 0.4037], ["O", "8d", 0.1241, 0.3824, 0.2463], ["O", "8d", 0.1401, 0.3532, 0.5896], ["O", "8d", 0.1518, 0.3417, 0.8997]]}}, "values": {"formation_energy_eV_per_atom": -3.193, "energy_above_hull_meV_per_atom": 83, "cohesive_energy_eV_per_atom": 6.44, "band_gap_eV": 4.68, "gap_is_direct": true, "least_direct_gap_eV": 4.68, "density_g_per_cm3": 6.19, "volume_Å3_per_atom": 15.32, "magnetic_order": "none", "formation_energy_with_spin_orbit_eV_per_atom": -3.191, "band_gap_with_spin_orbit_eV": 4.66, "least_direct_gap_with_spin_orbit_eV": 4.66, "dimensions_of_bonding": 3, "is_polar": false, "nearest_neighbours_Å": {"Ta–O": 1.89, "Sr–O": 2.35}, "neighbours": {"Sr1": "6 O at 2.44 to 2.73 Å [SrO₆ octahedron, uneven bonds, angles 78 to 105°]", "Sr2": "6 O at 2.35 to 2.68 Å", "Ta": "6 O at 1.89 to 2.17 Å [TaO₆ octahedron, uneven bonds, angles 72 to 106°]", "O1 and O3": "2 Ta at 2.06 to 2.17 Å and 2 Sr at 2.35 to 2.38 Å", "O2": "1 Ta at 1.93 Å and 3 Sr (1 at 2.51, 1 at 2.59 and 1 at 2.62 Å)", "O4": "1 Ta at 1.89 Å and 2 Sr at 2.44 and 2.48 Å", "O5": "1 Ta at 1.96 Å and 4 Sr at 2.64 to 2.73 Å"}, "shortest_distances_of_other_pairs_Å": {"Ta–Ta": 3.06, "Sr–Sr": 3.41, "Sr–Ta": 3.55}, "lowest_mixture_of_other_formulas": [{"formula": "Sr6Ta2O11", "space_group": "P1", "share_of_atoms": 0.543, "formation_energy_eV_per_atom": -3.219, "structure_is_by_analogy": true}, {"formula": "Sr5Ta4O15", "space_group": "P-3c1", "share_of_atoms": 0.457, "formation_energy_eV_per_atom": -3.329, "structure_is_from": "the Materials Project"}], "energy_above_that_mixture_meV_per_atom": 76}, "measured": ["Measured on Sr4Ta2O9 (cubic): band gap 4.81 eV (powder)."], "notes_on_the_results": {"notes": ["Through its 6 O, Sr1 shares a face with 1 Sr, edges with 3 Sr, and corners with 3 Sr (Sr–O–Sr 124 to 130°) and 6 Ta. Through its 6 O, Sr2 shares a face with 1 Sr, edges with 2 Sr and 3 Ta, and corners with 4 Sr (Sr–O–Sr 99 to 130°) and 3 Ta. Through its 6 O, Ta shares a face with 1 Ta, edges with 3 Sr, and corners with 9 Sr.", "The crystal lies 83 meV per atom above another structure of this formula, one from Alexandria in space group P2_1/c. That structure has a formation energy of −3.276 eV per atom and 14.4 Å³ per atom, and is listed with 60 atoms in its primitive cell. On its own mesh of k-points, that structure's gap is 4.2 eV in r²SCAN.", "No moments survive from a start with parallel spins.", "The band gap is direct, at Γ."]}, "run_times": {"relaxation_and_ground_state": ["The learned potential PET-MAD, first guess at the structure, which DFT may not use (60 atoms): 25 s on 4 vCPUs (AMD EPYC).", "r²SCAN single point, 2 runs (60 atoms): 17 s (40 k-points) and 25 s (12 k-points, spin-polarised) on 16 vCPUs (Intel Xeon).", "r²SCAN single point (60 atoms, 8 k-points): 25 s on 4 vCPUs (Intel Xeon).", "r²SCAN relaxation (60 atoms, 12 k-points, 5 steps): 24 s on 16 vCPUs (Intel Xeon).", "r²SCAN single point with band energies, 2 runs (60 atoms, 12 k-points): 13 s (bands at 4 k-points) and 59 s (bands at 39 k-points) on 16 vCPUs (Intel Xeon).", "r²SCAN+SOC single point with band energies (60 atoms, 8 k-points, bands at 10 k-points): 72 s on 16 vCPUs (Intel Xeon).", "Together these used 59 vCPU-minutes."]}}